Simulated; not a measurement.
{"formula": "Hf3Zr2Fe2", "space_group": "C2/m", "property": "magnetic moments under pressure", "method": {"name": "r²SCAN, from cells of slightly less and more volume with the shape and atoms relaxed, at 0 K", "program": "dft", "known_error": "In our tests of r²SCAN on three strongly magnetic metals, the net moment's fall with pressure was within 12% of the measured one in two of them, but three times too small in YFe₂, and in 29 crystals whose d ln m/d ln V was 1 or more, another meta-GGA found no magnetic order in half, and typically differed by a factor of two in the rest."}, "notes": ["The values leave out spin–orbit coupling.", "The remaining notes are on the crystal's structure and ground state.", "r²SCAN puts the magnetic metals Cr, Fe and Co too low in energy beside many of their compounds, so one that has been made can seem unstable, most of all where that element is among its competing phases.", "r²SCAN can give a metal moments that are too large, or that the real one lacks, and can choose the wrong order."], "structure": {"cell": {"a": 10.949, "b": 3.275, "c": 8.273, "beta": 115.11}, "sites": [["Hf", "2a", 0, 0, 0], ["Hf", "4i", 0.1163, 0, 0.4339], ["Zr", "4i", 0.3393, 0, 0.1834], ["Fe", "4i", 0.323, 0, 0.7614]], "relaxed_in": "r²SCAN", "starting_structure": "a calculated one from the Alexandria database"}, "values": {"log_moment_slope_with_log_volume": 3.63, "hydrostatic_bulk_modulus_GPa": 110}, "ground_state": {"method": "r²SCAN", "program": "dft", "energy_above_hull_meV_per_atom": 95, "magnetic_order": "antiferromagnetic"}, "notes_on_the_results": {"notes": ["With 2% less and more volume (steps of 0.02 in ln V), and the shape and atoms relaxed, in the same magnetic order, the pressure changes by +2.30 and −2.12 GPa, which is a bulk modulus of 110 GPa. Each 1% of volume changes a by 0.35%, b by 0.38% and c by 0.25%, and the angles too.", "The integral of the spin density's size, which is 0.48 μB per atom, changes by −7.11% when squeezed and by +7.42% when stretched, so d ln m/d ln V is 3.63."]}, "run_times": {"this_property": ["r²SCAN relaxation in a fixed cell, 7 runs (7 atoms, 735 k-points, spin-polarised): from 2.1 min (2 steps) to 6.1 min (4 steps) on 16 vCPUs (Intel Xeon), summing to 25 min."]}}